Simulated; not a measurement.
{"formula": "Tl3NpS3", "space_group": "P2_1/m", "property": "band gap", "method": {"name": "HSE06, without phonons or spin–orbit coupling", "program": "dft", "known_error": "We have no test on such magnets, and in our tests on four magnetic dioxides of actinides HSE06 missed the measured gap by 0.3 eV on average."}, "notes": ["Whether the gap is direct is judged in the zone of the magnetic cell, which is twice as large as the crystal's primitive cell and folds its bands.", "Spin–orbit coupling, which is left out, may narrow or close this gap.", "In our tests on 202 insulators with thallium, it took 0.15 eV off the gap in the median, and up to 1.0.", "HSE06 with spin–orbit coupling isn't set up here for magnets.", "The remaining notes are on the crystal's structure and ground state.", "A partly filled 5f shell has several states in r²SCAN, and a calculation can end in one that is up to 0.1 eV per atom above the lowest, with another gap and another ranking of the magnetic orders.", "The ground state's moments on neptunium are the spins alone, without the orbital moments that spin–orbit coupling brings. The real moments on neptunium, and their order, may be quite different, or they may vanish.", "r²SCAN puts the filled 5f levels of neptunium too high and the empty ones too low, which can close a gap.", "r²SCAN+rVV10 can give a metal moments that are too large, or that the real one lacks, and can choose the wrong order."], "caution": "Some of these results are doubtful; see the notes after them.", "structure": {"cell": {"a": 8.48, "b": 4.108, "c": 11.733, "beta": 95.79}, "sites": [["Tl", "2e", 0.1106, 0.25, 0.3507], ["Tl", "2e", 0.1692, 0.25, 0.8608], ["Tl", "2e", 0.6669, 0.25, 0.8843], ["Np", "2e", 0.6162, 0.25, 0.3801], ["S", "2e", 0.1634, 0.25, 0.6058], ["S", "2e", 0.606, 0.25, 0.618], ["S", "2e", 0.5844, 0.25, 0.1443]], "relaxed_in": "r²SCAN+rVV10", "starting_structure": "a calculated one from the Alexandria database"}, "values": {"band_gap_eV": 0.43, "gap_type": "indirect", "least_direct_gap_eV": 0.8, "band_gap_with_spin_orbit_eV": null}, "ground_state": {"method": "r²SCAN+rVV10", "program": "dft", "energy_above_hull_meV_per_atom": 36, "band_gap_eV": 0.0, "band_gap_with_spin_orbit_eV": 0.0, "magnetic_order": "antiferromagnetic", "kind_of_order_is_decided_in_this_method": false}, "notes_on_the_results": {"notes": ["HSE06's state is the lower of two that were found with the d or f orbitals filled differently, by 11 meV per atom.", "The remaining notes are on the crystal's structure and ground state.", "The magnetic order is undecided, since the lowest states are too close to rank with confidence.", "The magnetic order is in doubt, since the runs that ranked the orders may have filled the orbitals differently.", "An earlier run with moments ended about 11 meV per atom below the ground state that is given, in a state of the electrons that the final runs didn't find again. So the crystal's energy is probably too high by about that, and the differences between its magnetic orders are in doubt.", "Spin–orbit coupling takes the ground state's density of states at the Fermi level from 0.15 to 0.21 per eV per atom."]}, "run_times": {"this_property": ["HSE06 single point with band energies, 4 runs (28 atoms, 15 k-points, spin-polarised): from 40 min (bands at 13 k-points) to 64 min (bands at 21 k-points) on 32 vCPUs (Intel Xeon), summing to 3.6 h.", "PBEsol+U single point, 2 runs (28 atoms, 4 k-points, spin-polarised): 40 s to 3.0 min each on 4 vCPUs (Intel Xeon).", "PBEsol+U search for the lowest filling of the orbitals (28 atoms, 4 k-points, spin-polarised, light settings): 88 s on 4 vCPUs (Intel Xeon).", "Together these used 114 vCPU-hours."]}}